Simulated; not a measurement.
{"formula": "Ni2IrSb6", "space_group": "P-31m", "property": "orbital make-up of the electronic states", "method": {"name": "r²SCAN, with Löwdin's projections of the states", "program": "our DFT code", "known_error": "In our tests on 61 crystals, our DFT code and VASP agreed within 0.05 eV on a centre and 1 point on a share nine times in ten, but another choice of orbitals often changes a share by 10 to 60% of itself, and typically moves a centre by 0.1 eV, or by 0.3 for an early metal's d and 0.7 for a metal's p."}, "notes": ["Our DFT code projects the states on free atoms' orbitals, made orthogonal by Löwdin's method, and our own script averages over energy, so counts and shares are approximate.", "A shell's centre is the mean energy of the middle 80% of its filled states, over all its element's atoms, and its marks are the means around their 10% and 90% points. Its count includes its share of the bonds, so a formally empty shell has one too.", "Energies are from the Fermi level, and states are counted down to −12 eV, or −17 for Sb 5s and Sb 5p. A shell may have gaps between its marks, so its centre is a mean and needn't be a level. Weight in a distant band can pull a mark far out, and the centre too.", "Densities of states are of both spins, and are converged to about 5%, except beside narrow peaks and in dips. Those at the Fermi level are averaged over about 0.1 eV, so beside a steep edge they take in its tail.", "The rest of the states lies in shells that aren't named, such as most elements' outer s, or in no orbital, as between the atoms. Most metals' empty p shells aren't projected on, so their neighbours' counts and shares take in part of that weight.", "These states are calculated without spin–orbit coupling, which would split Ir 5d and Sb 5p."], "structure": {"cell": {"a": 6.668, "c": 5.042}, "sites": [["Ni", "2c", "1/3", "2/3", 0], ["Ir", "1b", 0, 0, 0.5], ["Sb", "6k", 0.3537, 0, 0.261]], "relaxed_in": "r²SCAN", "starting_structure": "a calculated one from the Alexandria database"}, "values": {"filled_shells": {"Ni 3d": {"electrons_per_atom": 8.9, "centre_eV": -2.44, "lower_mark_eV": -3.8, "upper_mark_eV": -1.4}, "Ir 5d": {"electrons_per_atom": 8.2, "centre_eV": -2.88, "lower_mark_eV": -5.4, "upper_mark_eV": -1.3}, "Sb 5s": {"electrons_per_atom": 1.7, "centre_eV": -9.34, "lower_mark_eV": -11.6, "upper_mark_eV": -4.5}, "Sb 5p": {"electrons_per_atom": 3.3, "centre_eV": -3.22, "lower_mark_eV": -7.1, "upper_mark_eV": -0.7}}, "states_at_the_fermi_level_per_eV_per_atom": 0.29, "mean_states_per_eV_per_atom_in_ranges_from_the_fermi_level": {"−1.5 to 0 eV": 0.58, "−0.3 to 0 eV": 0.38, "0 to 0.3 eV": 0.19, "0 to 1.5 eV": 0.3}, "shares_at_the_fermi_level_percent": {"Sb 5p": 73, "Ni 3d": 11, "Ir 5d": 6, "Sb 5s": 4, "the rest": 6}, "states_at_the_fermi_level_per_eV_per_atom_of_its_element": {"Ni 3d": 0.14, "Ir 5d": 0.15, "Sb 5s": 0.016, "Sb 5p": 0.32}}, "ground_state": {"method": "r²SCAN", "program": "our DFT code", "energy_above_hull_meV_per_atom": 69, "magnetic_order": "none"}, "notes_on_the_results": {"notes": ["Within 1.5 eV of the Fermi level the density of states, per eV and atom and averaged over about 0.1 eV, is highest (0.81) at −1.15 eV. Within 1.5 eV of the Fermi level it is lowest (0.16) at +0.25 eV."]}, "run_times": {"this_property": ["Our DFT code, r²SCAN single point with density of states (9 atoms, 252 k-points, 1,872-point k-mesh for the density of states): 18 s on 16 vCPUs (AMD EPYC)."]}}